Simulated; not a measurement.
{"film": "amorphous In–Zn oxide (In:Zn = 1:1)", "defect": "an oxygen vacancy", "method": "Plane-wave PAW DFT in VASP 6.6.1, with the potentials In_d, Ga_d_GW, Zn, O and H, at 450 eV, in a periodic amorphous cell of about 72 metal atoms, made self-consistent at the one k-point (¼, ¼, ¼). Each run begins with a rough one in PBEsol, which in a charged cell gives a BRMIX warning, as it starts from neutral atoms. Every run is a single point at a structure that r²SCAN relaxed in our DFT code, in a cell that a learned potential had quenched. A defect's structure is a minimum from a search about one site. It needn't be the lowest there, nor its charge the stable one. The cell has one defect for about 100 O, and a uniform background cancels any charge. Its O are matched to the perfect film's by the least movement, which also names any vacant site, and a distance from the defect is from the nearest of that site and its H. The O K edge is the absorption of X-rays by one O's 1s electron, in the dipole approximation, as the mean of three polarisations. The cell is made self-consistent, without spin, with a whole 1s electron or half of one taken from that O and from the cell, in the meta-GGA r²SCAN or LAK. With that density held, the empty levels are found at four special k-points. A line's energy is its level, plus the cost in total energy of the whole hole in the same functional, plus one constant for each method, which puts crystalline ZnO's highest peak at 537.6 eV, the median of seven published spectra, which span 1.1 eV. Lines are Gaussians, 1 eV wide at half height, and there are no vibrations or excitations of a second electron. Everything is for 528 to 548 eV. The edge is where the cross-section first reaches 0.25 Mb, the mean energy is weighted by it, and a peak is a maximum that stands out by 3% of the highest. An initial-state shift is the depth of r²SCAN's 1s level with no hole, less the mean in the perfect cell. For that, the levels of the half of the atoms that lie furthest from the defect are aligned with the perfect cell's. The O is the hydroxyl's, or at a vacancy the one within 4 Å whose level the vacancy changes most, up or down. It's compared with the O at the same site of the perfect film. A film's spectrum would be the mean over all its O. The initial-state shifts aren't corrected for the charged defect's periodic images or background. In, Ga and Zn count as bonded to O within 2.65, 2.35 and 2.5 Å, and to H within 2.45, 2.2 and 2.25, and H to O within 1.3.", "film's_making": "The film is modelled by 7 cubic, periodic and stoichiometric cells of 162 atoms, with no surface and no hydrogen of their own. A learned potential cooled each from a melt, at 10 K/ps from 1,900 to 700 K, at no pressure. 5 more of this film's cells were dropped for beginning to crystallise. r²SCAN relaxed the cells to zero pressure, though a cube keeps a shear stress of about 1 GPa, and aged them: it put a vacancy (neutral, and +2) or a proton at each O, or a hydride beside each metal atom, relaxed, undid that and relaxed again, and kept any form that was over 0.04 eV lower with no O–O or metal–metal bond. A wider search can still find lower ones. A sputtered or ALD film isn't made so, and its structure may differ.", "known_errors": "At three sites in r²SCAN with a whole hole, a 3×3×3 mesh in place of the four k-points changed the cross-section by 1% on average, and moved the edge and peaks by at most 0.1 eV, though a faint peak can come or go. No larger cell was tried, and no second code has repeated a spectrum.", "lab_check": "Six measured peaks of crystalline β-Ga₂O₃, In₂O₃ and Mg(OH)₂ were compared with our nearest ones. On the scale that we had fixed beforehand, from the highest peaks of ZnO and MgO, r²SCAN's with a whole hole were 1.0 eV off on average, or 30% of the peaks' spacing, which misses our bar of 15%. That matched different peaks of MgO, so after seeing the spectra we set the scale here on ZnO alone. On it the miss is 0.5 eV (15%) with a whole hole in either functional, which is no fresh test. Half a hole does as well on the oxides, but gives no separate first peak in the hydroxide. The heights weren't checked, and we found no measured spectrum of a film like these or of a defect.", "series": "O K edges: oxygen vacancies in amorphous In–Zn oxide (In:Zn = 1:1)", "cell": {"name": "cell 1, site 74", "atoms_with_no_defect": "In36 Zn36 O90", "side_Å": 12.82, "film's_density_g/cm³": 6.32}, "charge": "+2", "metals_about_the_vacant_site_in_the_perfect_film": "In2Zn", "atoms_within_4_Å_of_the_defect_or_described_below,_by_their_numbers_in_this_cell,_xyz_in_Å": "the vacant site: 0.00 0.00 0.00; O 141: 0.20 -1.42 -0.83; In 22: -1.04 0.33 -1.78; Zn 55: 0.98 -1.71 0.97; In 8: 1.34 1.65 0.96; O 127: 1.16 -0.22 2.23; O 79: 2.25 0.99 -0.77; O 101: -1.87 2.03 -0.56; O 116: -2.68 -0.62 -0.80; Zn 41: -0.70 0.36 2.76; In 2: -1.92 -2.16 0.38; O 113: -2.20 -0.53 1.93; In 32: 2.15 -0.72 -1.98; O 104: -0.44 2.25 1.97; Zn 70: -2.96 0.79 0.63; O 121: 0.61 0.31 -3.09; O 88: -0.41 -2.90 1.69", "O": "atom 127", "is": "the most changed O within 4 Å", "neighbours_(and_how_many_O_each_metal_has)": "Zn at 1.96 Å (4 O), Zn at 2.02 Å (4 O), In at 2.26 Å (5 O), In at 2.27 Å (6 O)", "from_the_defect_Å": 2.52, "in_the_perfect_film": "Zn at 2.00 Å (4 O), Zn at 2.06 Å (5 O), In at 2.12 Å (6 O), In at 2.36 Å (6 O)", "moved_from_there_Å": 0.22, "initial-state_shift_in_r²SCAN_eV": 0.46, "of_which_the_change_from_the_perfect_film_eV": 0.69, "absorption_in_the_perfect_film": {"cross-section_in_Mb_at_every_0.5_eV_from_528_eV": {"r²SCAN, whole hole": "0.00 0.00 0.00 0.00 0.01 0.04 0.10 0.19 0.31 0.49 0.75 0.97 1.16 1.16 0.92 0.78 0.81 0.85 0.77 0.64 0.60 0.62 0.60 0.50 0.45 0.43 0.38 0.34 0.33 0.34 0.33 0.31 0.33 0.38 0.38 0.35 0.36 0.38 0.38 0.38 0.38", "r²SCAN, half a hole": "0.00 0.00 0.00 0.01 0.04 0.09 0.14 0.20 0.32 0.52 0.71 0.93 1.17 1.15 0.95 0.95 1.07 1.08 0.96 0.86 0.84 0.83 0.74 0.65 0.60 0.54 0.49 0.45 0.43 0.40 0.36 0.36 0.41 0.43 0.42 0.43 0.45 0.44 0.43 0.42 0.41", "LAK, whole hole": "0.00 0.00 0.00 0.00 0.01 0.04 0.11 0.19 0.30 0.49 0.77 1.01 1.21 1.14 0.87 0.73 0.77 0.81 0.72 0.60 0.57 0.59 0.57 0.48 0.43 0.41 0.37 0.34 0.33 0.33 0.32 0.30 0.32 0.38 0.37 0.35 0.36 0.38 0.38 0.37 0.37"}, "peaks_in_eV_(and_Mb)": {"r²SCAN, whole hole": "534.2 (1.20), 536.4 (0.85)", "r²SCAN, half a hole": "534.2 (1.20), 536.3 (1.10), 546.1 (0.45)", "LAK, whole hole": "534.1 (1.23), 536.4 (0.81), 544.7 (0.38)"}, "edge_eV": {"r²SCAN, whole hole": 531.78, "r²SCAN, half a hole": 531.73, "LAK, whole hole": 531.8}, "mean_energy_eV": {"r²SCAN, whole hole": 538.26, "r²SCAN, half a hole": 538.41, "LAK, whole hole": 538.23}}, "absorption_with_the_defect": {"cross-section_in_Mb_at_every_0.5_eV_from_528_eV": {"r²SCAN, whole hole": "0.00 0.00 0.00 0.00 0.01 0.04 0.11 0.25 0.40 0.60 0.81 0.94 1.01 1.01 0.90 0.78 0.73 0.78 0.88 0.90 0.79 0.67 0.59 0.50 0.42 0.39 0.33 0.26 0.23 0.23 0.24 0.26 0.28 0.33 0.39 0.39 0.36 0.35 0.37 0.40 0.41", "r²SCAN, half a hole": "0.00 0.00 0.00 0.01 0.03 0.10 0.18 0.26 0.40 0.61 0.85 1.00 1.05 1.02 0.92 0.85 0.87 0.98 1.15 1.13 1.04 0.93 0.80 0.68 0.61 0.52 0.39 0.33 0.30 0.29 0.30 0.31 0.35 0.41 0.43 0.41 0.39 0.40 0.44 0.44 0.43", "LAK, whole hole": "0.00 0.00 0.00 0.00 0.01 0.05 0.13 0.25 0.40 0.60 0.82 0.97 1.03 1.02 0.87 0.73 0.69 0.74 0.85 0.86 0.75 0.63 0.54 0.48 0.41 0.38 0.33 0.26 0.23 0.23 0.24 0.25 0.28 0.33 0.38 0.38 0.36 0.34 0.36 0.40 0.40"}, "peaks_in_eV_(and_Mb)": {"r²SCAN, whole hole": "534.2 (1.02), 537.3 (0.91), 545.2 (0.40)", "r²SCAN, half a hole": "534.0 (1.05), 537.2 (1.17), 544.9 (0.44)", "LAK, whole hole": "534.2 (1.04), 537.3 (0.87), 545.2 (0.39)"}, "edge_eV": {"r²SCAN, whole hole": 531.51, "r²SCAN, half a hole": 531.44, "LAK, whole hole": 531.48}, "mean_energy_eV": {"r²SCAN, whole hole": 538.1, "r²SCAN, half a hole": 538.22, "LAK, whole hole": 538.06}}, "change_from_the_perfect_film_eV": {"edge": {"r²SCAN, whole hole": -0.27, "r²SCAN, half a hole": -0.29, "LAK, whole hole": -0.32}, "mean energy": {"r²SCAN, whole hole": -0.16, "r²SCAN, half a hole": -0.2, "LAK, whole hole": -0.17}}, "run_times": ["r²SCAN ground state, with core levels and field gradients, in VASP, 2 runs (161 to 162 atoms): 546 to 593 s each on 16 vCPUs (AMD EPYC, Intel Xeon).", "r²SCAN single point with a core hole, and its absorption at that density, in VASP, 2 runs (161 to 162 atoms): 1,714 to 1,965 s each on 16 vCPUs (Intel Xeon).", "r²SCAN single point with half a core hole, and its absorption at that density, in VASP, 2 runs (161 to 162 atoms): 1,516 to 1,897 s each on 16 vCPUs (AMD EPYC).", "LAK single point with a core hole, and its absorption at that density, in VASP, 2 runs (161 to 162 atoms): 1,846 to 1,883 s each on 16 vCPUs (AMD EPYC, Intel Xeon).", "LAK ground state, with core levels and field gradients, in VASP, 2 runs (161 to 162 atoms): 669 to 934 s each on 16 vCPUs (AMD EPYC, Intel Xeon)."]}